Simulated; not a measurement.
{"formula": "YMnCrO6", "space_group": "P-31c", "property": "electronic permittivity and Born charges", "method": {"name": "HSE06 perturbation theory, with the ions held, on the structure from r²SCAN+U (U = 1.7 eV on Mn and 1 eV on Cr), in its magnetic order", "program": "dft", "known_error": "In our tests of HSE06 on 15 magnetic insulators, beside four in which it gave no value or didn't finish, the electronic permittivity was typically 6% from the measured one, and no crystal's mean error was much over 10%, except in two compounds of Eu, whose values were 20 and 51% too high."}, "notes": ["The indices and the reflectance, at normal incidence, hold well below the gap and above the vibrations, and the polarisability is by Clausius and Mossotti's relation. A single permittivity is a mean over directions, and the single index and the reflectance follow from the mean electronic permittivity. The principal indices are listed lowest first, and the birefringence is their spread.", "Tensors have x along a and y in the plane of a and b, and a Born tensor is that of the atom at its site's listed position, with a row for each direction of the field.", "The remaining notes are on the crystal's structure and ground state.", "In our tests on oxides, the gap in r²SCAN with a U missed measured ones by 0.5 eV on average, and was about as often too wide as too narrow.", "r²SCAN+U can choose the wrong magnetic order, or give one to a crystal that really has none."], "caution": "Some of these results are doubtful; see the notes after them.", "values": {"electronic_permittivity": 6.48, "refractive_index": 2.55, "principal_refractive_indices": [2.167, 2.717, 2.717], "birefringence": 0.55, "reflectance_below_the_gap": 0.19, "electronic_polarisability_Å3_per_formula_unit": 15.6, "electronic_permittivity_tensor": [[7.38, 0, 0], [0, 7.38, 0], [0, 0, 4.69]], "born_charges_e": [{"site": "Y", "mean": 4.98, "tensor": [[4.56, -0.41, 0], [0.41, 4.56, 0], [0, 0, 5.81]]}, {"site": "Mn", "mean": 3.74, "tensor": [[4.81, 0, 0], [0, 4.81, 0], [0, 0, 1.6]]}, {"site": "Cr", "mean": 6.99, "tensor": [[8.5, 0, 0], [0, 8.5, 0], [0, 0, 3.96]]}, {"site": "O", "mean": -2.62, "tensor": [[-2.97, -0.9, 0.27], [-1.02, -2.99, -1.46], [0.23, -1.03, -1.89]]}]}, "structure": {"cell": {"a": 4.909, "c": 9.695}, "sites": [["Y", "2b", 0, 0, 0], ["Mn", "2c", "1/3", "2/3", 0.25], ["Cr", "2d", "2/3", "1/3", 0.25], ["O", "12i", 0.0032, 0.3726, 0.643]], "relaxed_in": "r²SCAN+U (U = 1.7 eV on Mn and 1 eV on Cr)", "starting_structure": "a calculated one from the Open Quantum Materials Database"}, "ground_state": {"method": "r²SCAN+U", "program": "dft", "energy_above_hull_meV_per_atom": 91, "magnetic_order": "ferromagnetic"}, "notes_on_the_results": {"notes": ["Where the gap without exact exchange is narrow or closed, as it is here, HSE06's electronic permittivity can be far off.", "The structure's stability wasn't tested in HSE06. In r²SCAN+U a vibration at Γ is imaginary, at 125i cm⁻¹."]}, "run_times": {"this_property": ["HSE06 single point (18 atoms, 48 k-points, spin-polarised): 2.3 min on 16 vCPUs (Intel Xeon).", "HSE06 DFPT permittivity and Born charges with their ground state (18 atoms, 48 k-points, further k-points of its own for the field's response, spin-polarised): 6.1 min on 32 vCPUs (AMD EPYC).", "Together these used 3.9 vCPU-hours."]}}